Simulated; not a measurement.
{"formula": "K2BeF4", "space_group": "Pnma", "property": "phonon spectrum", "method": {"name": "harmonic phonons by finite displacements in r²SCAN", "program": "The DFT code for the forces and phonopy 4.13 for the interpolation, with our own scripts for the force constants and sums", "known_error": "In our tests of r²SCAN on insulators without moments, the highest optical frequency at Γ, without any longitudinal shift, was typically 1.3% from the measured one (91 crystals) and the entropy at 298 K 1.2% (62), with nine in ten within about 6 and 4%, but one soft polar mode was 30% too low."}, "notes": ["The force constants are from frozen waves at 8 distinct wavevectors, on a superlattice that is at least 11 Å across.", "The LO–TO splitting is from Born charges and ε∞ found by perturbation theory with r²SCAN.", "The optical frequencies at Γ are without the shift of the longitudinal modes.", "The sums over the modes are given whether or not the crystal survives to each temperature, and leave out anharmonicity and thermal expansion.", "An instability between the calculated wavevectors could be missed, as could a weak one to a uniform strain.", "The Debye temperature is that of a Debye spectrum with the same mean frequency, and can lie far from the usual one, which rests on the sound waves.", "The dispersion's lines are in the reciprocal axes of the conventional cell, and run from Γ up to the wave that doubles the primitive cell. A point with * is interpolated, which is least sure for the lowest branches, and can make a real mode imaginary. At ζ = 0 the longitudinal modes have their shift for that direction.", "Wavevectors q are in the reciprocal axes of the conventional cell.", "The remaining notes are on the crystal's structure and ground state.", "The gap of a halide in r²SCAN is typically 25 to 35% too narrow, by our tests."], "caution": "The crystal's structure or ground state is in some doubt; see the notes after the results.", "structure": {"cell": {"a": 7.286, "b": 5.614, "c": 9.802}, "sites": [["K", "4c", 0.0143, 0.25, 0.1906], ["K", "4c", 0.3424, 0.25, 0.9075], ["Be", "4c", 0.2656, 0.25, 0.5799], ["F", "4c", 0.1919, 0.25, 0.4307], ["F", "4c", 0.4772, 0.25, 0.5856], ["F", "8d", 0.1893, 0.0252, 0.6517]], "relaxed_in": "r²SCAN", "starting_structure": "a measured one from the Crystallography Open Database"}, "values": {"has_imaginary_modes": false, "highest_frequency_cm-1": 907, "optical_frequencies_at_gamma_cm-1": [47, 54, 59, 62, 64, 72, 75, 77, 89, 90, 91, 97, 98, 100, 104, 105, 106, 106, 111, 114, 121, 125, 125, 126, 126, 128, 130, 135, 136, 141, 144, 144, 146, 153, 155, 159, 159, 161, 169, 174, 180, 183, 193, 196, 196, 252, 256, 261, 262, 262, 268, 271, 278, 381, 381, 382, 382, 382, 382, 387, 388, 392, 394, 395, 400, 562, 564, 564, 565, 804, 809, 818, 819, 820, 820, 825, 833, 848, 854, 873, 877], "highest_longitudinal_frequency_at_gamma_cm-1": 907, "frequencies_at_zone_boundary_cm-1": {"q = (0, 0, 1/2)": [33, 33, 44, 44, 65, 65, 71, 71, 71, 71, 80, 80, 83, 83, 96, 96, 102, 102, 111, 111, 113, 113, 119, 119, 119, 119, 122, 122, 130, 130, 132, 132, 142, 142, 145, 145, 153, 153, 157, 157, 174, 174, 177, 177, 194, 194, 221, 221, 254, 254, 264, 264, 265, 265, 274, 274, 379, 379, 382, 382, 385, 385, 388, 388, 391, 391, 399, 399, 563, 563, 564, 564, 810, 810, 818, 818, 823, 823, 840, 840, 866, 866, 878, 878], "q = (1/2, 0, 0)": [45, 45, 59, 59, 64, 64, 73, 73, 83, 83, 85, 85, 90, 90, 99, 99, 102, 102, 103, 103, 106, 106, 114, 114, 122, 122, 128, 128, 128, 128, 132, 132, 143, 143, 148, 148, 155, 155, 157, 157, 169, 169, 176, 176, 180, 180, 228, 228, 256, 256, 263, 263, 264, 264, 278, 278, 379, 379, 382, 382, 385, 385, 388, 388, 389, 389, 392, 392, 563, 563, 566, 566, 806, 806, 820, 820, 822, 822, 829, 829, 872, 872, 893, 893], "q = (0, 1/2, 1/2)": [59, 59, 66, 66, 77, 77, 78, 78, 85, 85, 88, 88, 94, 94, 97, 97, 104, 104, 105, 105, 106, 106, 109, 109, 129, 129, 129, 129, 135, 135, 142, 142, 146, 146, 151, 151, 157, 157, 159, 159, 172, 172, 173, 173, 184, 184, 203, 203, 255, 255, 260, 260, 271, 271, 274, 274, 373, 373, 383, 383, 384, 384, 390, 390, 399, 399, 400, 400, 561, 561, 563, 563, 805, 805, 813, 813, 834, 834, 847, 847, 852, 852, 882, 882], "q = (1/2, 0, 1/2)": [59, 59, 64, 64, 66, 66, 71, 71, 73, 73, 75, 75, 87, 87, 100, 100, 101, 101, 106, 106, 116, 116, 117, 117, 123, 123, 123, 123, 125, 125, 135, 135, 142, 142, 151, 151, 151, 151, 155, 155, 171, 171, 174, 174, 197, 197, 208, 208, 257, 257, 262, 262, 270, 270, 278, 278, 380, 380, 382, 382, 384, 384, 388, 388, 390, 390, 391, 391, 563, 563, 566, 566, 811, 811, 820, 820, 821, 821, 825, 825, 878, 878, 886, 886], "q = (0, 1/2, 0)": [60, 60, 61, 61, 80, 80, 83, 83, 89, 89, 92, 92, 93, 93, 95, 95, 95, 95, 102, 102, 108, 108, 124, 124, 126, 126, 130, 130, 131, 131, 135, 135, 141, 141, 146, 146, 163, 163, 167, 167, 172, 172, 176, 176, 183, 183, 196, 196, 255, 255, 262, 262, 270, 270, 274, 274, 375, 375, 381, 381, 385, 385, 391, 391, 395, 395, 401, 401, 562, 562, 562, 562, 809, 809, 812, 812, 835, 835, 842, 842, 856, 856, 880, 880], "q = (1/2, 1/2, 1/2)": [72, 72, 72, 72, 83, 83, 83, 83, 84, 84, 84, 84, 96, 96, 96, 96, 106, 106, 106, 106, 118, 118, 118, 118, 126, 126, 126, 126, 133, 133, 133, 133, 150, 150, 150, 150, 160, 160, 160, 160, 173, 173, 173, 173, 188, 188, 188, 188, 262, 262, 262, 262, 273, 273, 273, 273, 378, 378, 378, 378, 385, 385, 385, 385, 394, 394, 394, 394, 563, 563, 563, 563, 809, 809, 809, 809, 835, 835, 835, 835, 876, 876, 876, 876], "q = (1/2, 1/2, 0)": [74, 74, 74, 74, 83, 83, 83, 83, 88, 88, 88, 88, 99, 99, 99, 99, 104, 104, 104, 104, 118, 118, 118, 118, 123, 123, 123, 123, 128, 128, 128, 128, 148, 148, 148, 148, 157, 157, 157, 157, 175, 175, 175, 175, 191, 191, 191, 191, 262, 262, 262, 262, 273, 273, 273, 273, 377, 377, 377, 377, 385, 385, 385, 385, 394, 394, 394, 394, 563, 563, 563, 563, 809, 809, 809, 809, 838, 838, 838, 838, 873, 873, 873, 873]}, "dispersion_cm-1": {"(ζ, 0, 0)": {"ζ = 0": [0, 0, 0, 47, 54, 59, 62, 64, 72, 75, 77, 89, 90, 92, 97, 98, 100, 104, 105, 106, 106, 111, 114, 121, 125, 125, 126, 128, 129, 130, 135, 138, 141, 145, 146, 146, 153, 155, 159, 159, 161, 174, 175, 179, 183, 196, 197, 252, 256, 256, 261, 262, 263, 268, 271, 278, 381, 381, 382, 382, 382, 383, 387, 388, 394, 395, 395, 400, 562, 564, 564, 565, 804, 809, 818, 819, 820, 820, 825, 848, 854, 872, 877, 907], "ζ = 1/4*": [31, 32, 43, 56, 57, 65, 66, 69, 77, 79, 80, 89, 90, 90, 91, 97, 99, 101, 104, 104, 104, 115, 119, 122, 123, 124, 125, 127, 129, 130, 134, 136, 142, 144, 147, 151, 152, 153, 154, 158, 165, 169, 171, 177, 184, 191, 209, 247, 254, 257, 261, 261, 266, 268, 270, 279, 379, 381, 381, 382, 383, 385, 387, 388, 391, 393, 394, 395, 563, 564, 565, 566, 804, 808, 819, 819, 820, 820, 824, 845, 860, 873, 881, 903], "ζ = 1/2": [45, 45, 59, 59, 64, 64, 73, 73, 83, 83, 85, 85, 90, 90, 99, 99, 102, 102, 103, 103, 106, 106, 114, 114, 122, 122, 128, 128, 128, 128, 132, 132, 143, 143, 148, 148, 155, 155, 157, 157, 169, 169, 176, 176, 180, 180, 228, 228, 256, 256, 263, 263, 264, 264, 278, 278, 379, 379, 382, 382, 385, 385, 388, 388, 389, 389, 392, 392, 563, 563, 566, 566, 806, 806, 820, 820, 822, 822, 829, 829, 872, 872, 893, 893]}, "(0, ζ, 0)": {"ζ = 0": [0, 0, 0, 47, 54, 59, 64, 69, 72, 75, 77, 89, 90, 91, 98, 100, 102, 104, 105, 106, 106, 111, 114, 121, 125, 126, 126, 128, 130, 135, 136, 136, 141, 144, 145, 146, 153, 159, 159, 161, 169, 174, 179, 183, 193, 196, 197, 226, 252, 256, 261, 262, 262, 268, 271, 278, 381, 381, 381, 382, 382, 384, 387, 388, 392, 394, 395, 400, 562, 564, 564, 565, 804, 809, 818, 820, 820, 825, 833, 848, 854, 873, 877, 892], "ζ = 1/4*": [34, 40, 54, 64, 65, 70, 75, 77, 79, 80, 83, 86, 92, 93, 97, 100, 102, 104, 104, 105, 109, 112, 112, 121, 121, 122, 125, 130, 131, 136, 137, 139, 141, 142, 147, 151, 153, 160, 161, 161, 166, 175, 178, 180, 188, 192, 196, 213, 257, 257, 258, 264, 265, 269, 270, 277, 377, 378, 381, 381, 385, 387, 389, 390, 392, 395, 398, 399, 562, 563, 563, 563, 805, 808, 815, 823, 827, 828, 838, 850, 850, 868, 868, 890], "ζ = 1/2": [60, 60, 61, 61, 80, 80, 83, 83, 89, 89, 92, 92, 93, 93, 95, 95, 95, 95, 102, 102, 108, 108, 124, 124, 126, 126, 130, 130, 131, 131, 135, 135, 141, 141, 146, 146, 163, 163, 167, 167, 172, 172, 176, 176, 183, 183, 196, 196, 255, 255, 262, 262, 270, 270, 274, 274, 375, 375, 381, 381, 385, 385, 391, 391, 395, 395, 401, 401, 562, 562, 562, 562, 809, 809, 812, 812, 835, 835, 842, 842, 856, 856, 880, 880]}, "(0, 0, ζ)": {"ζ = 0": [0, 0, 0, 47, 54, 59, 62, 64, 74, 75, 77, 89, 90, 91, 97, 98, 104, 105, 106, 106, 111, 114, 120, 121, 125, 125, 126, 128, 129, 130, 135, 136, 141, 144, 145, 146, 155, 159, 159, 161, 161, 169, 174, 183, 193, 195, 196, 239, 252, 256, 261, 262, 262, 268, 271, 278, 381, 381, 381, 382, 383, 383, 387, 388, 392, 394, 395, 400, 562, 564, 564, 565, 804, 818, 819, 820, 820, 825, 833, 848, 854, 873, 877, 881], "ζ = 1/4*": [18, 24, 38, 43, 57, 58, 66, 67, 74, 74, 75, 84, 88, 92, 96, 98, 101, 108, 108, 108, 108, 116, 119, 120, 120, 123, 127, 128, 129, 130, 131, 132, 142, 144, 144, 145, 152, 156, 157, 159, 168, 171, 179, 181, 194, 195, 204, 234, 253, 255, 262, 263, 263, 267, 272, 277, 380, 380, 381, 382, 384, 384, 387, 388, 392, 392, 398, 400, 563, 564, 564, 565, 806, 816, 818, 819, 821, 824, 835, 844, 859, 872, 876, 880], "ζ = 1/2": [33, 33, 44, 44, 65, 65, 71, 71, 71, 71, 80, 80, 83, 83, 96, 96, 102, 102, 111, 111, 113, 113, 119, 119, 119, 119, 122, 122, 130, 130, 132, 132, 142, 142, 145, 145, 153, 153, 157, 157, 174, 174, 177, 177, 194, 194, 221, 221, 254, 254, 264, 264, 265, 265, 274, 274, 379, 379, 382, 382, 385, 385, 388, 388, 391, 391, 399, 399, 563, 563, 564, 564, 810, 810, 818, 818, 823, 823, 840, 840, 866, 866, 878, 878]}}, "density_of_states": {"bin_width_cm-1": 50, "percent_of_modes": [1, 18, 23, 13, 2, 10, 0, 14, 0, 0, 0, 5, 0, 0, 0, 0, 9, 5, 0]}, "mean_frequency_cm-1": 297, "mean_frequency_by_element_cm-1": {"K": 130, "Be": 733, "F": 271}, "debye_temperature_of_the_mean_frequency_K": 569, "widest_gap_cm-1": 237, "branch_groups": [{"branches": 56, "range_cm-1": [0, 279], "kinetic_energy_percent": {"F": 55, "K": 43}}, {"branches": 12, "range_cm-1": [373, 401], "kinetic_energy_percent": {"F": 93}}, {"branches": 4, "range_cm-1": [561, 566], "kinetic_energy_percent": {"F": 100}}, {"branches": 12, "range_cm-1": [803, 907], "kinetic_energy_percent": {"Be": 83, "F": 17}}], "zero_point_energy_meV_per_atom": 55.2, "vibrational_free_energy_meV_per_atom": {"50 K": 55, "100 K": 52, "200 K": 36, "298 K": 12, "600 K": -100, "1000 K": -304}, "vibrational_entropy_J_per_K_mol_atoms": {"50 K": 3.0, "100 K": 9.3, "200 K": 19.8, "298 K": 27.4, "600 K": 42.7, "1000 K": 55.0}, "isochoric_heat_capacity_J_per_K_mol_atoms": {"50 K": 6.1, "100 K": 12.2, "200 K": 17.7, "298 K": 20.3, "600 K": 23.3, "1000 K": 24.3}, "isochoric_specific_heat_at_298_K_J_per_g_K": 0.87, "mean_on_site_force_constant_N_per_m": {"K": 45, "Be": 316, "F": 123}, "rms_displacement_along_one_axis_at_298_K_Å": {"K": 0.134, "Be": 0.111, "F": 0.152}, "rms_displacement_along_one_axis_at_0_K_Å": {"K": 0.062, "Be": 0.064, "F": 0.074}, "rms_displacement_by_axis_at_298_K_Å": {"K": {"a": 0.12, "b": 0.14, "c": 0.141}, "Be": {"a": 0.107, "b": 0.115, "c": 0.111}, "F": {"a": 0.139, "b": 0.162, "c": 0.156}}}, "ground_state": {"method": "r²SCAN", "program": "dft", "energy_above_hull_meV_per_atom": 0, "magnetic_order": "none"}, "notes_on_the_results": {"notes": ["The zone's boundary is listed only where a wave doubles the cell. The softest mode there has 57% of its kinetic energy on F and 38% on K, and moves the atoms mostly along b. F moves furthest.", "The remaining notes are on the crystal's structure and ground state.", "Learned potentials relaxed some other structures of this formula and put them higher, and DFT didn't calculate them, so one may still be lower."]}, "run_times": {"this_property": ["r²SCAN single point (28 atoms, 32 k-points): 18 s on 4 vCPUs (AMD EPYC).", "r²SCAN single point, 109 runs: from 7 s (28 atoms, 32 k-points) to 21 s (56 atoms, 16 k-points) on 16 vCPUs (AMD EPYC), summing to 27 min.", "r²SCAN DFPT permittivity and Born charges with their ground state (28 atoms, 24 k-points, further k-points of its own for the field's response): 15 s on 16 vCPUs (AMD EPYC).", "phonopy, phonon spectrum and thermal properties from given force constants (28 atoms): 6 s on 4 vCPUs (AMD EPYC).", "phonopy, phonon density of states from given force constants (28 atoms): 4 s on 4 vCPUs (AMD EPYC).", "phonopy, phonon dispersion from given force constants (28 atoms): 2 s on 4 vCPUs (AMD EPYC).", "Together these used 7.3 vCPU-hours."]}}